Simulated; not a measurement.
{"formula": "ZrTa4Ru5", "space_group": "P4/mmm", "property": "relaxed structure and formation energy", "method": {"name": "r²SCAN", "program": "dft", "known_error": "On alloys and other crystals with few anions or none in our tests, it missed measured formation enthalpies by 0.05 eV per atom and volumes by 1.5% on average. Its competing phases and elements may have used any of our builds. Put on one zero, their energies agreed within 0.13 meV per atom in nine of ten, but about one magnetic run in fifty ended in another state."}, "notes": ["The values with spin–orbit coupling rest on a further run, with no atom moved and the spins started along c. All the others leave it out.", "The hull is built from a list of measured and predicted phases of these elements, in the same method. Most of those were relaxed by a learned potential and then loosely by DFT, which in a few left the potential's cell as it was.", "In our tests the cohesive energies of 22 transition metals missed by 0.4 eV per atom on average, and a compound carries its elements' errors in proportion.", "The states at the Fermi level are averaged over about 0.1 eV.", "A label such as Ta1 counts that element's sites, in the structure's order.", "The formation energy is relative to ω-Zr (lower in r²SCAN than its usual form), bcc Ta and hcp Ru.", "Our list of phases has no other structure of this formula, so none was compared."], "caution": "Some of these results are doubtful; see the notes after them.", "values": {"formation_energy_eV_per_atom": -0.424, "energy_above_hull_meV_per_atom": 63, "cohesive_energy_eV_per_atom": 7.32, "band_gap_eV": 0.0, "states_at_fermi_level_per_eV_per_atom": 0.72, "unenhanced_sommerfeld_coefficient_mJ_per_K2_per_mol_of_atoms": 1.7, "density_g_per_cm3": 13.58, "volume_Å3_per_atom": 16.14, "magnetic_order": "ferromagnetic", "kind_of_order_is_decided_in_this_method": true, "net_moment_μB_per_formula_unit": 0.24, "formation_energy_with_spin_orbit_eV_per_atom": -0.432, "band_gap_with_spin_orbit_eV": 0.0, "dimensions_of_bonding": 3, "is_polar": false, "nearest_neighbours_Å": {"Ta–Ru": 2.64, "Zr–Ru": 2.95}, "neighbours": {"Zr": "8 Ru at 2.95 Å, 4 Zr at 3.10 Å and 2 Ta at 3.45 Å", "Ta1": "8 Ru (4 at 2.64 and 4 at 2.76 Å), 5 Ta (4 at 3.10 and 1 at 3.33 Å) and 1 Zr at 3.45 Å", "Ta2": "8 Ru at 2.74 Å and 6 Ta (4 at 3.10, 1 at 3.29 and 1 at 3.33 Å)", "Ru1": "8 Ta at 2.74 Å and 4 Ru at 3.10 Å", "Ru2": "4 Ta at 2.64 Å, 4 Zr at 2.95 Å and 5 Ru (4 at 3.10 and 1 at 3.16 Å)", "Ru3": "8 Ta (4 at 2.74 and 4 at 2.76 Å) and 5 Ru (4 at 3.10 and 1 at 3.16 Å)"}, "lowest_mixture_of_other_formulas": [{"formula": "TaRu", "space_group": "P2/m", "share_of_atoms": 0.8, "formation_energy_eV_per_atom": -0.429, "structure_is_from": "our own calculations"}, {"formula": "ZrRu", "space_group": "Pm-3m", "share_of_atoms": 0.2, "formation_energy_eV_per_atom": -0.72, "structure_is_from": "the Materials Project"}], "energy_above_that_mixture_meV_per_atom": 63}, "structure": {"cell": {"a": 3.096, "c": 16.844}, "sites": [["Zr", "1a", 0, 0, 0], ["Ta", "2g", 0, 0, 0.2048], ["Ta", "2g", 0, 0, 0.4022], ["Ru", "1d", 0.5, 0.5, 0.5], ["Ru", "2h", 0.5, 0.5, 0.1173], ["Ru", "2h", 0.5, 0.5, 0.3048]], "relaxed_in": "r²SCAN", "before_relaxation": {"source": "a calculated one from the Alexandria database", "space_group": "P4/mmm", "cell": {"a": 3.237, "c": 15.593}, "sites": [["Zr", "1a", 0, 0, 0], ["Ta", "2g", 0, 0, 0.2046], ["Ta", "2g", 0, 0, 0.4019], ["Ru", "1d", 0.5, 0.5, 0.5], ["Ru", "2h", 0.5, 0.5, 0.1088], ["Ru", "2h", 0.5, 0.5, 0.3049]]}}, "notes_on_the_results": {"notes": ["DFT reaches this structure both by itself and after a learned potential has taken the relaxation's first steps. No distortion of lower symmetry was looked for, except any that an order of spins or orbitals brings, so the crystal may be unstable against one.", "DFT often gives a metal weak moments that the real one lacks, so this one's may not be real.", "Its states at the Fermi level have no value with spin–orbit coupling, since the ground state and the further runs with it and without it don't all have the same net moment, which may or may not be the coupling's doing."]}, "run_times": {"relaxation_and_ground_state": ["The learned potential PET-MAD, first guess at the structure, which DFT may not use (10 atoms): 11 s on 4 vCPUs (Intel Xeon).", "r²SCAN single point, 7 runs (10 atoms): from 9 s (256 k-points, light settings) to 49 s (512 k-points, spin-polarised) on 4 vCPUs (Intel Xeon), summing to 2.5 min.", "r²SCAN single point, 8 runs (20 atoms, 128 k-points, spin-polarised, light settings): 20 to 67 s each on 16 vCPUs, summing to 3.9 min.", "r²SCAN relaxation (10 atoms, 288 k-points, spin-polarised, 7 steps): 27 s on 16 vCPUs (AMD EPYC).", "r²SCAN relaxation, 3 runs (10 atoms, 98 k-points, spin-polarised): from 18 s (2 steps) to 75 s (11 steps) on 4 vCPUs (Intel Xeon), summing to 2.4 min.", "r²SCAN single point (20 atoms, 128 k-points, spin-polarised, light settings): 35 s on 16 vCPUs (AMD EPYC).", "r²SCAN single point with band energies (10 atoms, 512 k-points, bands at 162 k-points, spin-polarised): 19 s on 16 vCPUs (AMD EPYC).", "r²SCAN single point with density of states (10 atoms, 162 k-points, 1,296-point k-mesh for the density of states, spin-polarised): 18 s on 16 vCPUs (Intel Xeon).", "r²SCAN+SOC single point with density of states (10 atoms, 162 k-points, 1,296-point k-mesh for the density of states): 49 s on 16 vCPUs (AMD EPYC).", "Together these used 2.0 vCPU-hours."]}}